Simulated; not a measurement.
{"formula": "Sr5Sb2O2", "space_group": "Ima2", "property": "band gap", "method": {"name": "HSE06, without phonons or spin–orbit coupling, but for the values that name the coupling", "program": "dft", "known_error": "In our tests on 150 semiconductors to which it gave 1 to 4 eV, HSE06 missed the measured gap by 0.3 eV on average, and was up to about 1 eV too narrow in ionic ones."}, "notes": ["The change that spin–orbit coupling makes to the gap is from HSE06 made self-consistent with it.", "In our tests on 16 gaps under 4 eV, HSE06 with the coupling was 0.2 eV narrower than measured on average, and it can be 1 eV narrower in an ionic crystal.", "Coordinates of k are in the reciprocal axes of the conventional cell."], "structure": {"cell": {"a": 21.014, "b": 7.111, "c": 7.031}, "sites": [["Sr", "4b", 0.25, 0.1308, 0], ["Sr", "8c", 0.0033, 0.2488, 0.1218], ["Sr", "8c", 0.142, 0.526, 0.8827], ["Sb", "8c", 0.1112, 0.5038, 0.3676], ["O", "4a", 0, 0, 0.3727], ["O", "4b", 0.25, 0.0749, 0.3373]], "relaxed_in": "r²SCAN+rVV10", "starting_structure": "a calculated one from the Alexandria database"}, "values": {"band_gap_eV": 1.98, "gap_type": "indirect", "valence_top_at": "zone-boundary point k = (1, 0, 0)", "conduction_bottom_at": "Γ", "least_direct_gap_eV": 2.04, "least_direct_gap_at": "Γ", "band_gap_with_spin_orbit_eV": 1.8, "least_direct_gap_with_spin_orbit_eV": 1.86}, "ground_state": {"method": "r²SCAN+rVV10", "program": "dft", "energy_above_hull_meV_per_atom": 69, "band_gap_eV": 1.7, "band_gap_with_spin_orbit_eV": 1.54, "magnetic_order": "none"}, "notes_on_the_results": {"notes": ["At their nearest, the two edges' k-points lie 0.30 Å⁻¹ apart."]}, "run_times": {"this_property": ["HSE06 single point with band energies (18 atoms, 32 k-points, bands at 3 k-points): 53 s on 32 vCPUs (AMD EPYC).", "HSE06 single point with band energies (18 atoms, 9 k-points, bands at 3 k-points): 43 s on 16 vCPUs (AMD EPYC).", "HSE06+SOC single point with band energies (18 atoms, 9 k-points, bands at 3 k-points): 3.4 min on 32 vCPUs (AMD EPYC).", "Together these used 2.5 vCPU-hours."]}}